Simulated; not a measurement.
{"formula": "C12H17N4O6P", "space_group": "Pmn2_1", "property": "Bader charges", "method": {"name": "r²SCAN+rVV10, with Bader's analysis of the density", "program": "our DFT code", "known_error": "In our tests on over 100 crystals, our DFT code's and VASP's mean charges of an element differed by 0.01 e in the median, and by about 0.3 e at most, in perchlorates, where our DFT code's match a calculation with all the electrons."}, "notes": ["Sites are numbered by element in the order of the structure's list, and are given only where an element's atoms differ by 0.05 e or more.", "A Bader charge is not an oxidation state: in a salt it's usually smaller, and in an alloy it also counts how the atoms share the space.", "Our own script averages the atoms' charges, and gives any maximum of the density on a bond between two like atoms of a non-metal or metalloid to those atoms.", "The remaining notes are on the crystal's structure and ground state.", "In a crystal of molecules, the gap in r²SCAN+rVV10 was typically 35 to 45% narrower than by G₀W₀ in our tests."], "structure": {"cell": {"a": 22.136, "b": 4.528, "c": 7.08}, "sites": [["C", "4b", 0.1152, 0.0845, 0], ["C", "4b", 0.1422, 0.7299, 0.2648], ["C", "4b", 0.1517, 0.8629, 0.0728], ["C", "4b", 0.1708, 0.0991, 0.7181], ["C", "4b", 0.1988, 0.7605, 0.9603], ["C", "4b", 0.2088, 0.879, 0.7822], ["H", "2a", 0, 0.4141, 0.2213], ["H", "2a", 0, 0.3769, 0.442], ["H", "2a", 0, 0.9918, 0.8011], ["H", "4b", 0.0667, 0.9897, 0.3207], ["H", "4b", 0.0771, 0.1822, 0.073], ["H", "4b", 0.0861, 0.7354, 0.4932], ["H", "4b", 0.0945, 0.3702, 0.7737], ["H", "4b", 0.1745, 0.2058, 0.5812], ["H", "4b", 0.2279, 0.5867, 0.0132], ["H", "4b", 0.2459, 0.7997, 0.6968], ["P", "2a", 0, 0.6801, 0.8105], ["O", "2a", 0, 0.267, 0.3245], ["O", "2a", 0, 0.5878, 0.0145], ["O", "4b", 0.0568, 0.5856, 0.7009], ["O", "4b", 0.1769, 0.5331, 0.3203], ["N", "4b", 0.0964, 0.8335, 0.3664], ["N", "4b", 0.1256, 0.194, 0.8282]], "relaxed_in": "r²SCAN+rVV10", "starting_structure": "a measured one from the Crystallography Open Database"}, "values": {"mean_charges_e": {"C": 0.44, "H": 0.29, "P": 3.66, "O": -1.4, "N": -1.37}, "charges_of_unlike_sites_e": {"C1": 0.53, "C2": 1.59, "C3": 0.02, "C4": 0.5, "C5": -0.02, "C6": 0.02, "H1": 0.65, "H2": 0.6, "H3": -0.61, "H4": 0.49, "H5": 0.15, "H6": 0.52, "H7": 0.6, "H8": 0.16, "H9": 0.12, "H10": 0.11, "O1": -1.26, "O2": -1.56, "O3": -1.53, "O4": -1.25}, "mean_basin_volumes_Å3": {"C": 9.3, "H": 4.1, "P": 3.6, "O": 18.3, "N": 14.8}}, "ground_state": {"method": "r²SCAN+rVV10", "program": "our DFT code", "energy_above_hull_meV_per_atom": 187, "magnetic_order": "none"}, "run_times": {"this_property": ["Our DFT code, r²SCAN+rVV10 single point with Bader charges (80 atoms, 60 k-points): 70 s on 16 vCPUs (Intel Xeon)."]}}